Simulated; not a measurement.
{"formula": "La2ScPt2", "space_group": "P4/mbm", "property": "orbital make-up of the electronic states", "method": {"name": "r²SCAN, with Löwdin's projections of the states", "program": "our DFT code", "known_error": "In our tests on 61 crystals, our DFT code and VASP agreed within 0.05 eV on a centre and 1 point on a share nine times in ten, but another choice of orbitals often changes a share by 10 to 60% of itself, and typically moves a centre by 0.1 eV, or by 0.3 for an early metal's d and 0.7 for a metal's p."}, "notes": ["Our DFT code projects the states on free atoms' orbitals, made orthogonal by Löwdin's method, and our own script averages over energy, so counts and shares are approximate.", "A shell's centre is the mean energy of the middle 80% of its filled states, over all its element's atoms, and its marks are the means around their 10% and 90% points. Its count includes its share of the bonds, so a formally empty shell has one too.", "Energies are from the Fermi level, and states are counted down to −12 eV, or −17 for La 5d and Sc 3d. A shell may have gaps between its marks, so its centre is a mean and needn't be a level. Weight in a distant band can pull a mark far out, and the centre too.", "Densities of states are of both spins, and are converged to about 5%, except beside narrow peaks and in dips. Those at the Fermi level are averaged over about 0.1 eV, so beside a steep edge they take in its tail.", "The rest of the states lies in shells that aren't named, such as most elements' outer s, or in no orbital, as between the atoms. Most metals' empty p shells aren't projected on, so their neighbours' counts and shares take in part of that weight.", "The d shells of La and Sc are wide enough to take in part of the neighbours' states, so their weight in the filled states and at the Fermi level can be too high.", "The f shell of La is empty in the free atom, so its count is mixed in from other states, and its weight in the filled states and at the Fermi level depends much on the projection.", "These states are calculated without spin–orbit coupling, which would split Pt 5d."], "caution": "The crystal's structure or ground state is in some doubt; see the notes after the results.", "structure": {"cell": {"a": 7.707, "c": 4.196}, "sites": [["La", "4g", 0.168, 0.668, 0], ["Sc", "2b", 0, 0, 0.5], ["Pt", "4h", 0.3595, 0.8595, 0.5]], "relaxed_in": "r²SCAN", "starting_structure": "a calculated one from the Alexandria database"}, "values": {"filled_shells": {"La 5d": {"electrons_per_atom": 2.2, "centre_eV": -2.51, "lower_mark_eV": -4.7, "upper_mark_eV": -0.2}, "La 4f": {"electrons_per_atom": 0.2, "centre_eV": -2.3, "lower_mark_eV": -4.0, "upper_mark_eV": -0.2}, "Sc 3d": {"electrons_per_atom": 1.6, "centre_eV": -1.6, "lower_mark_eV": -4.1, "upper_mark_eV": -0.1}, "Pt 5d": {"electrons_per_atom": 9.0, "centre_eV": -3.59, "lower_mark_eV": -4.3, "upper_mark_eV": -2.7}}, "states_at_the_fermi_level_per_eV_per_atom": 1.08, "mean_states_per_eV_per_atom_in_ranges_from_the_fermi_level": {"−1.5 to 0 eV": 0.57, "−0.3 to 0 eV": 0.79, "0 to 0.3 eV": 1.11, "0 to 1.5 eV": 1.34}, "shares_at_the_fermi_level_percent": {"La 5d": 45, "Sc 3d": 28, "Pt 5d": 6, "La 4f": 6, "the rest": 15}, "states_at_the_fermi_level_per_eV_per_atom_of_its_element": {"La 5d": 1.22, "La 4f": 0.15, "Sc 3d": 1.51, "Pt 5d": 0.17}}, "ground_state": {"method": "r²SCAN", "program": "our DFT code", "energy_above_hull_meV_per_atom": 84, "magnetic_order": "ferromagnetic", "kind_of_order_is_decided_in_this_method": false}, "notes_on_the_results": {"notes": ["Within 1.5 eV of the Fermi level the density of states, per eV and atom and averaged over about 0.1 eV, is highest (1.85) at the upper end of that range. Within 1.5 eV of the Fermi level it is lowest (0.24) at −0.95 eV.", "The remaining notes are on the crystal's structure and ground state.", "The magnetic order is undecided, since the lowest states are too close to rank with confidence. DFT often gives a metal weak moments that the real one lacks, so this one's may not be real.", "The moments vanish in a run with spin–orbit coupling, so the magnetic order that is given may exist only without it."]}, "run_times": {"this_property": ["Our DFT code, r²SCAN single point with density of states (10 atoms, 225 k-points, 1,296-point k-mesh for the density of states, spin-polarised): 51 s on 16 vCPUs (AMD EPYC)."]}}